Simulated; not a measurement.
{"material": "amorphous Y₀.₈B₀.₂O₁.₅ on GaN", "family": "amorphous insulators on GaN and silicon carbide", "design": {"channel": "GaN", "host": "Y", "guest": "B", "share": 0.2, "nitrogen": 0}, "what": "one periodic stack of amorphous Y₀.₈B₀.₂O₁.₅ and GaN(0001), with two interfaces", "formula": "Ga120Y35B9H18N120O75", "method": "Quenched from the melt with the learned potential PET-MAD, and partly relaxed in r²SCAN with the channel's inner planes held. The barriers use this stack's line-up, HSE06 edges for the channel, and dielectric-dependent PBE0 edges for the vibrating glass. The channel is two mirrored halves, whose backs are capped with hydrogen and face each other across a gap.", "check_against_measurements": {"summary": "Barriers for holes were compared with 18 photoemission values from three groups, mostly of simple oxides on GaN. A change of insulator within one group's values was 0.63 eV off, against 1.03 eV for predicting no change, but among the metal oxides alone it was hardly better than predicting no change. Barriers for electrons failed the same check (1.6 eV off, no better than no change), and oxynitrides, the interface's own dipole and the other properties are unchecked.", "properties": {"barrier for holes": {"bar": "missed, with an error in a change of 0.63 eV, where 0.5 was allowed and predicting no change gives 1.03", "least_change_taken_as_resolved": "0.65 eV"}}, "failed": {"barrier for electrons": "an error in a change of 1.63 eV, against a bar of 0.50 and 1.60 for predicting no change"}}, "known_limit": "Against 12 measured cases on GaN and SiC, ten of this method's conduction edges were within about 0.8 eV, as often high as low. MgO's was about 3 eV too low, and that of an oxide of Al and Ti 1.5 eV too high. So a change in the barrier for electrons between insulators was no better than predicting none.", "caveats": ["By our own rule, a cell is partly crystallised if its cations' strongest Bragg peak is over half a perfect crystal's. Glassy ones have 0.15 to 0.4 of it, and some lie between.", "The hybrid's gaps of these glasses can miss those of real films by about 2 eV either way. Silica's is 9.9 eV against a measured 8.9 (Afanas'ev and Stesmans, 2000), and MgO's barriers on GaN are 2.3 eV for holes and 0.1 for electrons, against a measured 1.2 and 2.8 (Supardan and colleagues, 2019)."], "quench_ps": 13.8, "partly_crystallised": false, "strongest_bragg_peak_of_the_cations": 0.213, "barriers_ev": {"electrons": 1.447, "holes": 1.496}, "r2scan_gap_at_one_k_point_ev": 1.978, "largest_force_left_ev_angstrom": 0.107, "structure_from_learned_potential": {"lattice_angstrom": [[9.567, 5.524, 0.0], [-9.567, 5.524, 0.0], [0.0, 0.0, 45.699]], "sites_fractional": [["Ga", 0.995, 0.4997, 0.6153], ["Ga", 0.1613, 0.8337, 0.6163], ["Ga", 0.9874, 0.9897, 0.6118], ["Ga", 0.1659, 0.3428, 0.6131], ["Ga", 0.3343, 0.6688, 0.6157], ["Ga", 0.3194, 0.1673, 0.6143], ["Ga", 0.4982, 0.4981, 0.6157], ["Ga", 0.6642, 0.8332, 0.6124], ["Ga", 0.4949, 0.004, 0.6135], ["Ga", 0.6636, 0.3287, 0.6149], ["Ga", 0.8251, 0.6584, 0.6165], ["Ga", 0.8382, 0.1651, 0.6129], ["N", 0.1655, 0.6681, 0.6018], ["N", 0.3248, 0.0009, 0.6004], ["N", 0.1524, 0.1654, 0.5998], ["N", 0.3362, 0.5049, 0.5999], ["N", 0.4977, 0.8357, 0.6005], ["N", 0.4944, 0.3288, 0.601], ["N", 0.6633, 0.6653, 0.6006], ["N", 0.8279, 0.9963, 0.598], ["N", 0.6677, 0.1645, 0.6002], ["N", 0.8287, 0.497, 0.6001], ["N", 0.9935, 0.8262, 0.6007], ["N", 0.9985, 0.3379, 0.5991], ["Ga", 0.1666, 0.6668, 0.5583], ["Ga", 0.3316, 0.9999, 0.5576], ["Ga", 0.1649, 0.1667, 0.5571], ["Ga", 0.3345, 0.5013, 0.5574], ["Ga", 0.4994, 0.8334, 0.5575], ["Ga", 0.4995, 0.3328, 0.5579], ["Ga", 0.6665, 0.6659, 0.5577], ["Ga", 0.8327, 0.9998, 0.5561], ["Ga", 0.6669, 0.1667, 0.5574], ["Ga", 0.833, 0.4997, 0.5577], ["Ga", 0.9993, 0.8314, 0.5576], ["Ga", 0.0, 0.3345, 0.557], ["N", 0.0, 0.5, 0.5431], ["N", 0.1667, 0.8333, 0.5431], ["N", 0.0, 0.0, 0.5431], ["N", 0.1667, 0.3333, 0.5431], ["N", 0.3333, 0.6667, 0.5431], ["N", 0.3333, 0.1667, 0.5431], ["N", 0.5, 0.5, 0.5431], ["N", 0.6667, 0.8333, 0.5431], ["N", 0.5, 0.0, 0.5431], ["N", 0.6667, 0.3333, 0.5431], ["N", 0.8333, 0.6667, 0.5431], ["N", 0.8333, 0.1667, 0.5431], ["Ga", 0.0, 0.5, 0.5003], ["Ga", 0.1667, 0.8333, 0.5003], ["Ga", 0.0, 0.0, 0.5003], ["Ga", 0.1667, 0.3333, 0.5003], ["Ga", 0.3333, 0.6667, 0.5003], ["Ga", 0.3333, 0.1667, 0.5003], ["Ga", 0.5, 0.5, 0.5003], ["Ga", 0.6667, 0.8333, 0.5003], ["Ga", 0.5, 0.0, 0.5003], ["Ga", 0.6667, 0.3333, 0.5003], ["Ga", 0.8333, 0.6667, 0.5003], ["Ga", 0.8333, 0.1667, 0.5003], ["N", 0.1667, 0.6667, 0.4863], ["N", 0.3333, 1.0, 0.4863], ["N", 0.1667, 0.1667, 0.4863], ["N", 0.3333, 0.5, 0.4863], ["N", 0.5, 0.8333, 0.4863], ["N", 0.5, 0.3333, 0.4863], ["N", 0.6667, 0.6667, 0.4863], ["N", 0.8333, 1.0, 0.4863], ["N", 0.6667, 0.1667, 0.4863], ["N", 0.8333, 0.5, 0.4863], ["N", 0.0, 0.8333, 0.4863], ["N", 1.0, 0.3333, 0.4863], ["Ga", 0.1667, 0.6667, 0.4435], ["Ga", 0.3333, 1.0, 0.4435], ["Ga", 0.1667, 0.1667, 0.4435], ["Ga", 0.3333, 0.5, 0.4435], ["Ga", 0.5, 0.8333, 0.4435], ["Ga", 0.5, 0.3333, 0.4435], ["Ga", 0.6667, 0.6667, 0.4435], ["Ga", 0.8333, 1.0, 0.4435], ["Ga", 0.6667, 0.1667, 0.4435], ["Ga", 0.8333, 0.5, 0.4435], ["Ga", 0.0, 0.8333, 0.4435], ["Ga", 1.0, 0.3333, 0.4435], ["N", 0.0, 0.5, 0.4295], ["N", 0.1667, 0.8333, 0.4295], ["N", 0.0, 0.0, 0.4295], ["N", 0.1667, 0.3333, 0.4295], ["N", 0.3333, 0.6667, 0.4295], ["N", 0.3333, 0.1667, 0.4295], ["N", 0.5, 0.5, 0.4295], ["N", 0.6667, 0.8333, 0.4295], ["N", 0.5, 0.0, 0.4295], ["N", 0.6667, 0.3333, 0.4295], ["N", 0.8333, 0.6667, 0.4295], ["N", 0.8333, 0.1667, 0.4295], ["Ga", 0.0, 0.5, 0.3866], ["Ga", 0.1667, 0.8333, 0.3866], ["Ga", 0.0, 0.0, 0.3866], ["Ga", 0.1667, 0.3333, 0.3866], ["Ga", 0.3333, 0.6667, 0.3866], ["Ga", 0.3333, 0.1667, 0.3866], ["Ga", 0.5, 0.5, 0.3866], ["Ga", 0.6667, 0.8333, 0.3866], ["Ga", 0.5, 0.0, 0.3866], ["Ga", 0.6667, 0.3333, 0.3866], ["Ga", 0.8333, 0.6667, 0.3866], ["Ga", 0.8333, 0.1667, 0.3866], ["N", 0.1667, 0.6667, 0.3726], ["N", 0.3333, 1.0, 0.3726], ["N", 0.1667, 0.1667, 0.3726], ["N", 0.3333, 0.5, 0.3726], ["N", 0.5, 0.8333, 0.3726], ["N", 0.5, 0.3333, 0.3726], ["N", 0.6667, 0.6667, 0.3726], ["N", 0.8333, 1.0, 0.3726], ["N", 0.6667, 0.1667, 0.3726], ["N", 0.8333, 0.5, 0.3726], ["N", 0.0, 0.8333, 0.3726], ["N", 1.0, 0.3333, 0.3726], ["H", 0.3333, 1.0, 0.3503], ["H", 0.1667, 0.1667, 0.3503], ["H", 0.3333, 0.5, 0.3503], ["H", 0.5, 0.8333, 0.3503], ["H", 0.6667, 0.6667, 0.3503], ["H", 0.6667, 0.1667, 0.3503], ["H", 0.8333, 0.5, 0.3503], ["H", 0.0, 0.8333, 0.3503], ["H", 1.0, 0.3333, 0.3503], ["Ga", 0.0019, 0.497, 0.9993], ["Ga", 0.1679, 0.833, 0.9974], ["Ga", 0.0053, 0.0065, 0.0019], ["Ga", 0.1798, 0.3364, 0.9991], ["Ga", 0.342, 0.665, 0.0004], ["Ga", 0.3407, 0.1709, 0.999], ["Ga", 0.5128, 0.5055, 0.9997], ["Ga", 0.6793, 0.8356, 0.9994], ["Ga", 0.5018, 0.9974, 0.0077], ["Ga", 0.6704, 0.3309, 0.0014], ["Ga", 0.8373, 0.6665, 0.9999], ["Ga", 0.8361, 0.1657, 0.001], ["N", 0.1715, 0.6674, 0.0126], ["N", 0.3346, 0.9991, 0.0133], ["N", 0.1758, 0.1696, 0.0146], ["N", 0.3425, 0.501, 0.0145], ["N", 0.5081, 0.8335, 0.014], ["N", 0.5064, 0.3338, 0.0143], ["N", 0.6753, 0.6706, 0.0151], ["N", 0.8366, 0.0031, 0.0154], ["N", 0.6692, 0.1642, 0.0154], ["N", 0.8369, 0.4985, 0.0142], ["N", 0.0058, 0.8364, 0.0135], ["N", 0.0067, 0.3324, 0.0131], ["Ga", 0.167, 0.667, 0.0559], ["Ga", 0.331, 0.9999, 0.0571], ["Ga", 0.168, 0.1676, 0.0568], ["Ga", 0.3345, 0.4994, 0.0567], ["Ga", 0.5013, 0.8313, 0.0575], ["Ga", 0.5005, 0.3337, 0.0566], ["Ga", 0.6678, 0.6669, 0.0569], ["Ga", 0.8332, 1.0, 0.0573], ["Ga", 0.6686, 0.168, 0.0582], ["Ga", 0.8342, 0.5005, 0.0567], ["Ga", 0.0006, 0.8334, 0.0563], ["Ga", 0.0017, 0.3337, 0.0562], ["N", 0.0, 0.5, 0.0708], ["N", 0.1667, 0.8333, 0.0708], ["N", 0.0, 0.0, 0.0708], ["N", 0.1667, 0.3333, 0.0708], ["N", 0.3333, 0.6667, 0.0708], ["N", 0.3333, 0.1667, 0.0708], ["N", 0.5, 0.5, 0.0708], ["N", 0.6667, 0.8333, 0.0708], ["N", 0.5, 0.0, 0.0708], ["N", 0.6667, 0.3333, 0.0708], ["N", 0.8333, 0.6667, 0.0708], ["N", 0.8333, 0.1667, 0.0708], ["Ga", 0.0, 0.5, 0.1137], ["Ga", 0.1667, 0.8333, 0.1137], ["Ga", 0.0, 0.0, 0.1137], ["Ga", 0.1667, 0.3333, 0.1137], ["Ga", 0.3333, 0.6667, 0.1137], ["Ga", 0.3333, 0.1667, 0.1137], ["Ga", 0.5, 0.5, 0.1137], ["Ga", 0.6667, 0.8333, 0.1137], ["Ga", 0.5, 0.0, 0.1137], ["Ga", 0.6667, 0.3333, 0.1137], ["Ga", 0.8333, 0.6667, 0.1137], ["Ga", 0.8333, 0.1667, 0.1137], ["N", 0.1667, 0.6667, 0.1277], ["N", 0.3333, 1.0, 0.1277], ["N", 0.1667, 0.1667, 0.1277], ["N", 0.3333, 0.5, 0.1277], ["N", 0.5, 0.8333, 0.1277], ["N", 0.5, 0.3333, 0.1277], ["N", 0.6667, 0.6667, 0.1277], ["N", 0.8333, 1.0, 0.1277], ["N", 0.6667, 0.1667, 0.1277], ["N", 0.8333, 0.5, 0.1277], ["N", 0.0, 0.8333, 0.1277], ["N", 1.0, 0.3333, 0.1277], ["Ga", 0.1667, 0.6667, 0.1705], ["Ga", 0.3333, 1.0, 0.1705], ["Ga", 0.1667, 0.1667, 0.1705], ["Ga", 0.3333, 0.5, 0.1705], ["Ga", 0.5, 0.8333, 0.1705], ["Ga", 0.5, 0.3333, 0.1705], ["Ga", 0.6667, 0.6667, 0.1705], ["Ga", 0.8333, 1.0, 0.1705], ["Ga", 0.6667, 0.1667, 0.1705], ["Ga", 0.8333, 0.5, 0.1705], ["Ga", 0.0, 0.8333, 0.1705], ["Ga", 1.0, 0.3333, 0.1705], ["N", 0.0, 0.5, 0.1845], ["N", 0.1667, 0.8333, 0.1845], ["N", 0.0, 0.0, 0.1845], ["N", 0.1667, 0.3333, 0.1845], ["N", 0.3333, 0.6667, 0.1845], ["N", 0.3333, 0.1667, 0.1845], ["N", 0.5, 0.5, 0.1845], ["N", 0.6667, 0.8333, 0.1845], ["N", 0.5, 0.0, 0.1845], ["N", 0.6667, 0.3333, 0.1845], ["N", 0.8333, 0.6667, 0.1845], ["N", 0.8333, 0.1667, 0.1845], ["Ga", 0.0, 0.5, 0.2273], ["Ga", 0.1667, 0.8333, 0.2273], ["Ga", 0.0, 0.0, 0.2273], ["Ga", 0.1667, 0.3333, 0.2273], ["Ga", 0.3333, 0.6667, 0.2273], ["Ga", 0.3333, 0.1667, 0.2273], ["Ga", 0.5, 0.5, 0.2273], ["Ga", 0.6667, 0.8333, 0.2273], ["Ga", 0.5, 0.0, 0.2273], ["Ga", 0.6667, 0.3333, 0.2273], ["Ga", 0.8333, 0.6667, 0.2273], ["Ga", 0.8333, 0.1667, 0.2273], ["N", 0.1667, 0.6667, 0.2413], ["N", 0.3333, 1.0, 0.2413], ["N", 0.1667, 0.1667, 0.2413], ["N", 0.3333, 0.5, 0.2413], ["N", 0.5, 0.8333, 0.2413], ["N", 0.5, 0.3333, 0.2413], ["N", 0.6667, 0.6667, 0.2413], ["N", 0.8333, 1.0, 0.2413], ["N", 0.6667, 0.1667, 0.2413], ["N", 0.8333, 0.5, 0.2413], ["N", 0.0, 0.8333, 0.2413], ["N", 1.0, 0.3333, 0.2413], ["H", 0.3333, 1.0, 0.2637], ["H", 0.1667, 0.1667, 0.2637], ["H", 0.3333, 0.5, 0.2637], ["H", 0.5, 0.8333, 0.2637], ["H", 0.6667, 0.6667, 0.2637], ["H", 0.6667, 0.1667, 0.2637], ["H", 0.8333, 0.5, 0.2637], ["H", 0.0, 0.8333, 0.2637], ["H", 1.0, 0.3333, 0.2637], ["O", 0.8851, 0.1627, 0.6517], ["Y", 0.9525, 0.7811, 0.6877], ["O", 0.1227, 0.7571, 0.8721], ["O", 0.1002, 0.0269, 0.9119], ["O", 0.2729, 0.8804, 0.8201], ["O", 0.4905, 0.717, 0.7115], ["O", 0.9069, 0.1745, 0.7148], ["O", 0.9815, 0.4334, 0.7752], ["O", 0.765, 0.3682, 0.7156], ["O", 0.34, 0.8759, 0.7104], ["O", 0.0542, 0.6935, 0.721], ["O", 0.0023, 0.7866, 0.7819], ["O", 0.2956, 0.792, 0.7747], ["Y", 0.1818, 0.1723, 0.8746], ["Y", 0.3309, 0.4804, 0.8128], ["Y", 0.8994, 0.8489, 0.9338], ["O", 0.5051, 0.6686, 0.7725], ["O", 0.8074, 0.6358, 0.6562], ["Y", 0.588, 0.1815, 0.7389], ["O", 0.1992, 0.5316, 0.7106], ["O", 0.2036, 0.338, 0.9589], ["Y", 0.4026, 0.3718, 0.932], ["O", 0.7336, 0.0975, 0.7541], ["O", 0.9702, 0.1682, 0.8873], ["Y", 0.3279, 0.0389, 0.6796], ["Y", 0.6474, 0.8035, 0.8052], ["Y", 0.1613, 0.6572, 0.6814], ["Y", 0.6452, 0.6903, 0.734], ["O", 0.6746, 0.316, 0.6548], ["O", 0.5626, 0.9056, 0.8846], ["O", 0.4589, 0.2193, 0.7089], ["Y", 0.7, 0.6375, 0.8716], ["B", 0.3312, 0.5342, 0.8972], ["O", 0.8486, 0.8812, 0.7711], ["B", 0.344, 0.8352, 0.8019], ["O", 0.5016, 0.4894, 0.6557], ["O", 0.7838, 0.6249, 0.7163], ["Y", 0.329, 0.6556, 0.7453], ["O", 0.6561, 0.4494, 0.8981], ["Y", 0.2004, 0.8925, 0.746], ["O", 0.9912, 0.0325, 0.9631], ["Y", 0.3291, 0.7733, 0.8576], ["O", 0.7795, 0.0338, 0.8187], ["B", 0.0136, 0.6646, 0.8891], ["O", 0.8247, 0.2828, 0.8471], ["O", 0.6678, 0.0821, 0.7048], ["Y", 0.6374, 0.4551, 0.808], ["Y", 0.3495, 0.4977, 0.6851], ["O", 0.1793, 0.837, 0.9566], ["Y", 0.8759, 0.5303, 0.7466], ["O", 0.2234, 0.564, 0.8418], ["Y", 0.0388, 0.385, 0.8634], ["Y", 0.0822, 0.1701, 0.6722], ["O", 0.7583, 0.6386, 0.7757], ["Y", 0.5222, 0.8804, 0.6815], ["O", 0.9997, 0.2327, 0.7787], ["O", 0.5564, 0.604, 0.8322], ["O", 0.1496, 0.0335, 0.8372], ["O", 0.0, 0.4928, 0.959], ["B", 0.8076, 0.9009, 0.6683], ["O", 0.7044, 0.8403, 0.9601], ["O", 0.4592, 0.9254, 0.9292], ["O", 0.1156, 0.9789, 0.7128], ["Y", 0.0113, 0.0771, 0.7385], ["Y", 0.1852, 0.6533, 0.9383], ["O", 0.6923, 0.3023, 0.9618], ["B", 0.067, 0.377, 0.7738], ["O", 0.6848, 0.8595, 0.6539], ["O", 0.4533, 0.8274, 0.8153], ["O", 0.351, 0.6832, 0.6568], ["O", 0.433, 0.0214, 0.8851], ["O", 0.6954, 0.3377, 0.7768], ["Y", 0.3526, 0.2808, 0.743], ["O", 0.411, 0.3487, 0.7923], ["O", 0.9911, 0.4942, 0.656], ["Y", 0.6376, 0.4502, 0.6848], ["O", 0.3615, 0.1792, 0.9592], ["Y", 0.7863, 0.9976, 0.8673], ["O", 0.1462, 0.8322, 0.6576], ["O", 0.4675, 0.5641, 0.9002], ["O", 0.3924, 0.0902, 0.7641], ["O", 0.1837, 0.3683, 0.6531], ["Y", 0.8378, 0.2972, 0.6773], ["B", 0.7478, 0.2328, 0.9459], ["Y", 0.5448, 0.7667, 0.9282], ["O", 0.5485, 0.5138, 0.961], ["O", 0.5308, 0.2572, 0.8338], ["B", 0.4918, 0.9582, 0.9005], ["O", 0.3772, 0.2215, 0.8968], ["B", 0.7731, 0.1127, 0.7251], ["O", 0.9364, 0.945, 0.654], ["Y", 0.8172, 0.4945, 0.931], ["O", 0.9169, 0.6971, 0.8999], ["O", 0.4731, 0.0066, 0.6532], ["Y", 0.803, 0.2325, 0.7982], ["Y", 0.6075, 0.2563, 0.8762], ["O", 0.2098, 0.4546, 0.7725], ["O", 0.8131, 0.8869, 0.6985], ["O", 0.8576, 0.667, 0.9603], ["Y", 0.0106, 0.0827, 0.8097], ["O", 0.2232, 0.397, 0.8978], ["O", 0.3612, 0.6678, 0.9607], ["Y", 0.0183, 0.1988, 0.9355], ["O", 0.0083, 0.5439, 0.8993], ["O", 0.1409, 0.2827, 0.8359], ["B", 0.8737, 0.7706, 0.776], ["O", 0.31, 0.6477, 0.8996], ["Y", 0.0144, 0.792, 0.8328], ["Y", 0.3415, 0.1257, 0.8077], ["O", 0.1544, 0.0951, 0.774], ["O", 0.8185, 0.1731, 0.9596], ["O", 0.7447, 0.8235, 0.9002], ["O", 0.8546, 0.8638, 0.841], ["O", 0.7476, 0.2472, 0.9165], ["O", 0.8175, 0.5896, 0.839], ["Y", 0.2948, 0.0266, 0.9254], ["O", 0.2582, 0.15, 0.6528], ["O", 0.4906, 0.4771, 0.7205], ["O", 0.1875, 0.2559, 0.7144]]}, "structure_after_r2scan": {"lattice_angstrom": [[9.567, 5.524, 0.0], [-9.567, 5.524, 0.0], [0.0, 0.0, 45.699]], "sites_fractional": [["Ga", 0.9947, 0.4985, 0.615], ["Ga", 0.1605, 0.8326, 0.6161], ["Ga", 0.9873, 0.989, 0.6116], ["Ga", 0.1653, 0.3409, 0.613], ["Ga", 0.3335, 0.6675, 0.6154], ["Ga", 0.3183, 0.1654, 0.6141], ["Ga", 0.4978, 0.4971, 0.6155], ["Ga", 0.6637, 0.8324, 0.6117], ["Ga", 0.4938, 0.0027, 0.6134], ["Ga", 0.6635, 0.3279, 0.6146], ["Ga", 0.8249, 0.6577, 0.616], ["Ga", 0.8375, 0.1639, 0.6127], ["N", 0.165, 0.6673, 0.6017], ["N", 0.3241, 0.9997, 0.6002], ["N", 0.1522, 0.1645, 0.5995], ["N", 0.3355, 0.5036, 0.5999], ["N", 0.4969, 0.8347, 0.6004], ["N", 0.4939, 0.3276, 0.601], ["N", 0.6629, 0.6644, 0.6004], ["N", 0.828, 0.9957, 0.5978], ["N", 0.6669, 0.1633, 0.6001], ["N", 0.8286, 0.4962, 0.6], ["N", 0.9933, 0.8258, 0.6004], ["N", 0.9983, 0.3368, 0.5991], ["Ga", 0.1665, 0.6668, 0.5583], ["Ga", 0.3314, 0.9997, 0.5576], ["Ga", 0.1648, 0.1667, 0.557], ["Ga", 0.3344, 0.5011, 0.5575], ["Ga", 0.4991, 0.8334, 0.5574], ["Ga", 0.4994, 0.3327, 0.5579], ["Ga", 0.6665, 0.6658, 0.5576], ["Ga", 0.8328, 0.9999, 0.556], ["Ga", 0.6669, 0.1666, 0.5575], ["Ga", 0.833, 0.4997, 0.5577], ["Ga", 0.9992, 0.8313, 0.5575], ["Ga", 0.0001, 0.3345, 0.557], ["N", 0.0, 0.5, 0.5431], ["N", 0.1667, 0.8333, 0.5431], ["N", 0.0, 0.0, 0.5431], ["N", 0.1667, 0.3333, 0.5431], ["N", 0.3333, 0.6667, 0.5431], ["N", 0.3333, 0.1667, 0.5431], ["N", 0.5, 0.5, 0.5431], ["N", 0.6667, 0.8333, 0.5431], ["N", 0.5, 0.0, 0.5431], ["N", 0.6667, 0.3333, 0.5431], ["N", 0.8333, 0.6667, 0.5431], ["N", 0.8333, 0.1667, 0.5431], ["Ga", 0.0, 0.5, 0.5003], ["Ga", 0.1667, 0.8333, 0.5003], ["Ga", 0.0, 0.0, 0.5003], ["Ga", 0.1667, 0.3333, 0.5003], ["Ga", 0.3333, 0.6667, 0.5003], ["Ga", 0.3333, 0.1667, 0.5003], ["Ga", 0.5, 0.5, 0.5003], ["Ga", 0.6667, 0.8333, 0.5003], ["Ga", 0.5, 0.0, 0.5003], ["Ga", 0.6667, 0.3333, 0.5003], ["Ga", 0.8333, 0.6667, 0.5003], ["Ga", 0.8333, 0.1667, 0.5003], ["N", 0.1667, 0.6667, 0.4863], ["N", 0.3333, 1.0, 0.4863], ["N", 0.1667, 0.1667, 0.4863], ["N", 0.3333, 0.5, 0.4863], ["N", 0.5, 0.8333, 0.4863], ["N", 0.5, 0.3333, 0.4863], ["N", 0.6667, 0.6667, 0.4863], ["N", 0.8333, 1.0, 0.4863], ["N", 0.6667, 0.1667, 0.4863], ["N", 0.8333, 0.5, 0.4863], ["N", 0.0, 0.8333, 0.4863], ["N", 1.0, 0.3333, 0.4863], ["Ga", 0.1667, 0.6667, 0.4435], ["Ga", 0.3333, 1.0, 0.4435], ["Ga", 0.1667, 0.1667, 0.4435], ["Ga", 0.3333, 0.5, 0.4435], ["Ga", 0.5, 0.8333, 0.4435], ["Ga", 0.5, 0.3333, 0.4435], ["Ga", 0.6667, 0.6667, 0.4435], ["Ga", 0.8333, 1.0, 0.4435], ["Ga", 0.6667, 0.1667, 0.4435], ["Ga", 0.8333, 0.5, 0.4435], ["Ga", 0.0, 0.8333, 0.4435], ["Ga", 1.0, 0.3333, 0.4435], ["N", 0.0, 0.5, 0.4295], ["N", 0.1667, 0.8333, 0.4295], ["N", 0.0, 0.0, 0.4295], ["N", 0.1667, 0.3333, 0.4295], ["N", 0.3333, 0.6667, 0.4295], ["N", 0.3333, 0.1667, 0.4295], ["N", 0.5, 0.5, 0.4295], ["N", 0.6667, 0.8333, 0.4295], ["N", 0.5, 0.0, 0.4295], ["N", 0.6667, 0.3333, 0.4295], ["N", 0.8333, 0.6667, 0.4295], ["N", 0.8333, 0.1667, 0.4295], ["Ga", 0.0, 0.5, 0.3866], ["Ga", 0.1667, 0.8333, 0.3866], ["Ga", 0.0, 0.0, 0.3866], ["Ga", 0.1667, 0.3333, 0.3866], ["Ga", 0.3333, 0.6667, 0.3866], ["Ga", 0.3333, 0.1667, 0.3866], ["Ga", 0.5, 0.5, 0.3866], ["Ga", 0.6667, 0.8333, 0.3866], ["Ga", 0.5, 0.0, 0.3866], ["Ga", 0.6667, 0.3333, 0.3866], ["Ga", 0.8333, 0.6667, 0.3866], ["Ga", 0.8333, 0.1667, 0.3866], ["N", 0.1667, 0.6667, 0.3726], ["N", 0.3333, 1.0, 0.3726], ["N", 0.1667, 0.1667, 0.3726], ["N", 0.3333, 0.5, 0.3726], ["N", 0.5, 0.8333, 0.3726], ["N", 0.5, 0.3333, 0.3726], ["N", 0.6667, 0.6667, 0.3726], ["N", 0.8333, 1.0, 0.3726], ["N", 0.6667, 0.1667, 0.3726], ["N", 0.8333, 0.5, 0.3726], ["N", 0.0, 0.8333, 0.3726], ["N", 1.0, 0.3333, 0.3726], ["H", 0.3333, 1.0, 0.3503], ["H", 0.1667, 0.1667, 0.3503], ["H", 0.3333, 0.5, 0.3503], ["H", 0.5, 0.8333, 0.3503], ["H", 0.6667, 0.6667, 0.3503], ["H", 0.6667, 0.1667, 0.3503], ["H", 0.8333, 0.5, 0.3503], ["H", 0.0, 0.8333, 0.3503], ["H", 1.0, 0.3333, 0.3503], ["Ga", 0.9999, 0.4944, 0.9987], ["Ga", 0.1675, 0.8336, 0.9976], ["Ga", 0.0043, 0.0129, 0.9992], ["Ga", 0.179, 0.3382, 0.9997], ["Ga", 0.3425, 0.6664, 0.9997], ["Ga", 0.3393, 0.1724, 0.9994], ["Ga", 0.5128, 0.5063, 0.9997], ["Ga", 0.678, 0.8356, 0.999], ["Ga", 0.5011, 0.9985, 0.0073], ["Ga", 0.6681, 0.3332, 0.0013], ["Ga", 0.8379, 0.67, 0.9985], ["Ga", 0.8303, 0.1645, 0.0012], ["N", 0.1697, 0.666, 0.0121], ["N", 0.3339, 0.0, 0.0133], ["N", 0.1739, 0.1706, 0.0144], ["N", 0.3428, 0.5031, 0.0145], ["N", 0.5076, 0.8347, 0.0139], ["N", 0.505, 0.3348, 0.0147], ["N", 0.6758, 0.6716, 0.0148], ["N", 0.8357, 0.0039, 0.0149], ["N", 0.6669, 0.1665, 0.0155], ["N", 0.8372, 0.5009, 0.0134], ["N", 0.0056, 0.8416, 0.0123], ["N", 0.0035, 0.3304, 0.0131], ["Ga", 0.1668, 0.6665, 0.0557], ["Ga", 0.3311, 0.0, 0.057], ["Ga", 0.1671, 0.1671, 0.0566], ["Ga", 0.3347, 0.4999, 0.0567], ["Ga", 0.5013, 0.8315, 0.0573], ["Ga", 0.5003, 0.3339, 0.0568], ["Ga", 0.668, 0.667, 0.0567], ["Ga", 0.8336, 0.0, 0.057], ["Ga", 0.6681, 0.1682, 0.0582], ["Ga", 0.8344, 0.5012, 0.0563], ["Ga", 0.0003, 0.8346, 0.0556], ["Ga", 0.0012, 0.3334, 0.0563], ["N", 0.0, 0.5, 0.0708], ["N", 0.1667, 0.8333, 0.0708], ["N", 0.0, 0.0, 0.0708], ["N", 0.1667, 0.3333, 0.0708], ["N", 0.3333, 0.6667, 0.0708], ["N", 0.3333, 0.1667, 0.0708], ["N", 0.5, 0.5, 0.0708], ["N", 0.6667, 0.8333, 0.0708], ["N", 0.5, 0.0, 0.0708], ["N", 0.6667, 0.3333, 0.0708], ["N", 0.8333, 0.6667, 0.0708], ["N", 0.8333, 0.1667, 0.0708], ["Ga", 0.0, 0.5, 0.1137], ["Ga", 0.1667, 0.8333, 0.1137], ["Ga", 0.0, 0.0, 0.1137], ["Ga", 0.1667, 0.3333, 0.1137], ["Ga", 0.3333, 0.6667, 0.1137], ["Ga", 0.3333, 0.1667, 0.1137], ["Ga", 0.5, 0.5, 0.1137], ["Ga", 0.6667, 0.8333, 0.1137], ["Ga", 0.5, 0.0, 0.1137], ["Ga", 0.6667, 0.3333, 0.1137], ["Ga", 0.8333, 0.6667, 0.1137], ["Ga", 0.8333, 0.1667, 0.1137], ["N", 0.1667, 0.6667, 0.1277], ["N", 0.3333, 1.0, 0.1277], ["N", 0.1667, 0.1667, 0.1277], ["N", 0.3333, 0.5, 0.1277], ["N", 0.5, 0.8333, 0.1277], ["N", 0.5, 0.3333, 0.1277], ["N", 0.6667, 0.6667, 0.1277], ["N", 0.8333, 1.0, 0.1277], ["N", 0.6667, 0.1667, 0.1277], ["N", 0.8333, 0.5, 0.1277], ["N", 0.0, 0.8333, 0.1277], ["N", 1.0, 0.3333, 0.1277], ["Ga", 0.1667, 0.6667, 0.1705], ["Ga", 0.3333, 1.0, 0.1705], ["Ga", 0.1667, 0.1667, 0.1705], ["Ga", 0.3333, 0.5, 0.1705], ["Ga", 0.5, 0.8333, 0.1705], ["Ga", 0.5, 0.3333, 0.1705], ["Ga", 0.6667, 0.6667, 0.1705], ["Ga", 0.8333, 1.0, 0.1705], ["Ga", 0.6667, 0.1667, 0.1705], ["Ga", 0.8333, 0.5, 0.1705], ["Ga", 0.0, 0.8333, 0.1705], ["Ga", 1.0, 0.3333, 0.1705], ["N", 0.0, 0.5, 0.1845], ["N", 0.1667, 0.8333, 0.1845], ["N", 0.0, 0.0, 0.1845], ["N", 0.1667, 0.3333, 0.1845], ["N", 0.3333, 0.6667, 0.1845], ["N", 0.3333, 0.1667, 0.1845], ["N", 0.5, 0.5, 0.1845], ["N", 0.6667, 0.8333, 0.1845], ["N", 0.5, 0.0, 0.1845], ["N", 0.6667, 0.3333, 0.1845], ["N", 0.8333, 0.6667, 0.1845], ["N", 0.8333, 0.1667, 0.1845], ["Ga", 0.0, 0.5, 0.2273], ["Ga", 0.1667, 0.8333, 0.2273], ["Ga", 0.0, 0.0, 0.2273], ["Ga", 0.1667, 0.3333, 0.2273], ["Ga", 0.3333, 0.6667, 0.2273], ["Ga", 0.3333, 0.1667, 0.2273], ["Ga", 0.5, 0.5, 0.2273], ["Ga", 0.6667, 0.8333, 0.2273], ["Ga", 0.5, 0.0, 0.2273], ["Ga", 0.6667, 0.3333, 0.2273], ["Ga", 0.8333, 0.6667, 0.2273], ["Ga", 0.8333, 0.1667, 0.2273], ["N", 0.1667, 0.6667, 0.2413], ["N", 0.3333, 1.0, 0.2413], ["N", 0.1667, 0.1667, 0.2413], ["N", 0.3333, 0.5, 0.2413], ["N", 0.5, 0.8333, 0.2413], ["N", 0.5, 0.3333, 0.2413], ["N", 0.6667, 0.6667, 0.2413], ["N", 0.8333, 1.0, 0.2413], ["N", 0.6667, 0.1667, 0.2413], ["N", 0.8333, 0.5, 0.2413], ["N", 0.0, 0.8333, 0.2413], ["N", 1.0, 0.3333, 0.2413], ["H", 0.3333, 1.0, 0.2637], ["H", 0.1667, 0.1667, 0.2637], ["H", 0.3333, 0.5, 0.2637], ["H", 0.5, 0.8333, 0.2637], ["H", 0.6667, 0.6667, 0.2637], ["H", 0.6667, 0.1667, 0.2637], ["H", 0.8333, 0.5, 0.2637], ["H", 0.0, 0.8333, 0.2637], ["H", 1.0, 0.3333, 0.2637], ["O", 0.8841, 0.1626, 0.6514], ["Y", 0.9505, 0.7806, 0.6876], ["O", 0.1158, 0.7499, 0.8699], ["O", 0.1048, 0.9989, 0.9089], ["O", 0.2757, 0.8885, 0.8193], ["O", 0.49, 0.7164, 0.7111], ["O", 0.9059, 0.1721, 0.7142], ["O", 0.9835, 0.4392, 0.7748], ["O", 0.7647, 0.3677, 0.7155], ["O", 0.3371, 0.873, 0.7102], ["O", 0.0522, 0.694, 0.7209], ["O", 0.0031, 0.7919, 0.7818], ["O", 0.3029, 0.8015, 0.774], ["Y", 0.1734, 0.1634, 0.8764], ["Y", 0.3384, 0.4894, 0.8126], ["Y", 0.9025, 0.8626, 0.932], ["O", 0.506, 0.6721, 0.7725], ["O", 0.8077, 0.6356, 0.6556], ["Y", 0.5876, 0.1818, 0.7387], ["O", 0.1993, 0.532, 0.7107], ["O", 0.2015, 0.3503, 0.9596], ["Y", 0.392, 0.3771, 0.9338], ["O", 0.7352, 0.0993, 0.7538], ["O", 0.9755, 0.1715, 0.8907], ["Y", 0.3255, 0.0369, 0.6799], ["Y", 0.6499, 0.8092, 0.805], ["Y", 0.1608, 0.6574, 0.6815], ["Y", 0.6455, 0.6915, 0.7338], ["O", 0.6765, 0.3166, 0.6544], ["O", 0.5642, 0.9202, 0.8834], ["O", 0.4604, 0.2214, 0.7082], ["Y", 0.7035, 0.6508, 0.871], ["B", 0.331, 0.5466, 0.8985], ["O", 0.8459, 0.8799, 0.7697], ["B", 0.3481, 0.8429, 0.8015], ["O", 0.5001, 0.4875, 0.6553], ["O", 0.7819, 0.6239, 0.7157], ["Y", 0.3305, 0.6603, 0.745], ["O", 0.6524, 0.4597, 0.8976], ["Y", 0.1971, 0.8926, 0.7462], ["O", 0.9928, 0.0549, 0.9604], ["Y", 0.3298, 0.7832, 0.8572], ["O", 0.7779, 0.0346, 0.8166], ["B", 0.0098, 0.6652, 0.8885], ["O", 0.8467, 0.2686, 0.8459], ["O", 0.6661, 0.0808, 0.7046], ["Y", 0.6394, 0.4586, 0.8084], ["Y", 0.3479, 0.496, 0.6851], ["O", 0.1844, 0.8348, 0.9569], ["Y", 0.873, 0.5307, 0.7466], ["O", 0.2315, 0.5721, 0.8416], ["Y", 0.0521, 0.3935, 0.8634], ["Y", 0.0791, 0.1668, 0.6726], ["O", 0.7598, 0.6382, 0.775], ["Y", 0.5211, 0.8785, 0.6812], ["O", 0.0037, 0.2395, 0.7785], ["O", 0.56, 0.61, 0.8319], ["O", 0.1521, 0.0396, 0.8372], ["O", 0.9973, 0.4751, 0.9581], ["B", 0.8045, 0.899, 0.6677], ["O", 0.7057, 0.8413, 0.9599], ["O", 0.4783, 0.947, 0.93], ["O", 0.1127, 0.9795, 0.7128], ["Y", 0.012, 0.0809, 0.7393], ["Y", 0.1799, 0.6488, 0.9387], ["O", 0.6816, 0.3082, 0.9612], ["B", 0.0703, 0.3844, 0.7741], ["O", 0.6823, 0.8589, 0.653], ["O", 0.4562, 0.8347, 0.8152], ["O", 0.3491, 0.6807, 0.6565], ["O", 0.4154, 0.0136, 0.8859], ["O", 0.6938, 0.3382, 0.7767], ["Y", 0.3548, 0.2835, 0.7429], ["O", 0.4144, 0.354, 0.7921], ["O", 0.9934, 0.4928, 0.6557], ["Y", 0.6366, 0.4495, 0.6845], ["O", 0.3523, 0.1826, 0.9597], ["Y", 0.7884, 0.0229, 0.8661], ["O", 0.1442, 0.8301, 0.6574], ["O", 0.4651, 0.5719, 0.9012], ["O", 0.3904, 0.0955, 0.7634], ["O", 0.1833, 0.363, 0.653], ["Y", 0.8388, 0.2979, 0.6773], ["B", 0.733, 0.2343, 0.9459], ["Y", 0.5494, 0.7802, 0.9276], ["O", 0.5499, 0.512, 0.9612], ["O", 0.531, 0.2616, 0.835], ["B", 0.4927, 0.967, 0.9007], ["O", 0.374, 0.2276, 0.8983], ["B", 0.7722, 0.1117, 0.7247], ["O", 0.9339, 0.9435, 0.6535], ["Y", 0.8104, 0.5, 0.93], ["O", 0.9126, 0.6991, 0.8983], ["O", 0.4683, 0.0027, 0.653], ["Y", 0.8063, 0.2352, 0.7975], ["Y", 0.5747, 0.2561, 0.8794], ["O", 0.2128, 0.4621, 0.773], ["O", 0.8083, 0.8836, 0.6976], ["O", 0.864, 0.6769, 0.9589], ["Y", 0.0134, 0.0904, 0.8103], ["O", 0.2192, 0.4113, 0.8998], ["O", 0.363, 0.6732, 0.96], ["Y", 0.0051, 0.2351, 0.9375], ["O", 0.0044, 0.5461, 0.9], ["O", 0.1474, 0.2867, 0.8372], ["B", 0.8731, 0.7718, 0.7756], ["O", 0.313, 0.6627, 0.8999], ["Y", 0.0151, 0.7999, 0.8327], ["Y", 0.3416, 0.1315, 0.8074], ["O", 0.1547, 0.0997, 0.7745], ["O", 0.7975, 0.1693, 0.9601], ["O", 0.7456, 0.8372, 0.8992], ["O", 0.8587, 0.8768, 0.8406], ["O", 0.7386, 0.2502, 0.9163], ["O", 0.8181, 0.5986, 0.838], ["Y", 0.294, 0.0241, 0.9273], ["O", 0.2533, 0.1431, 0.6524], ["O", 0.4903, 0.478, 0.72], ["O", 0.188, 0.2562, 0.7145]]}, "definitions": "The barrier for holes is the channel's valence edge less the insulator's, and that for electrons is the insulator's conduction edge less the channel's. By our own rule, the glass's valence edge passes over one filled level for every 20 anions, which in oxides usually puts it 0.2 to 0.7 eV under the highest, and with nitrogen can put it further. Its conduction edge passes over up to as many empty levels that are spread over fewer than ten atoms.", "run_times": ["r²SCAN and HSE06 on the channel's crystal (4 atoms): 11 s on 16 vCPUs (Intel Xeon).", "melt, quench and vibrations of the glass with PET-MAD, 6 runs (100 atoms): 907 to 968 s each on 4 vCPUs (Intel Xeon).", "r²SCAN relaxation of the glass in the DFT code, 6 runs (100 atoms): 92 to 464 s each on 16 vCPUs (AMD EPYC, Intel Xeon).", "levels of the glass in the DFT code, once with HSE06 and twice with dielectric-dependent PBE0, 6 runs (100 atoms): 196 to 310 s each on 16 vCPUs (AMD EPYC, Intel Xeon).", "melt and quench of the insulator on the channel with PET-MAD, 10 runs (287 atoms): 517 to 1,696 s each on 16 vCPUs (AMD EPYC, Intel Xeon).", "r²SCAN relaxation of the stack in the DFT code, 10 runs (377 atoms): 477 to 1,384 s each on 16 vCPUs (Intel Xeon)."]}